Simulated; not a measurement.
{"formula": "Cs3SbBr6", "space_group": "P4_2/m", "property": "spin–orbit splittings at the band edges", "method": {"name": "r²SCAN with spin–orbit coupling", "program": "dft", "known_error": "In our tests on 11 semiconductors with no atom heavier than tellurium, r²SCAN's split-off energies were typically 5% under the measured ones (in Carrier and Wei, arXiv:cond-mat/0403409), while its gaps are usually too narrow, and its spin splittings have had only one test against measurement (Sakano et al., arXiv:1205.3005)."}, "notes": ["The bands, and so the gap, were made self-consistent with spin–orbit coupling, with no atom moved.", "The crystal has an inversion, which with time reversal keeps every level twofold, so no band's spins are split.", "The remaining notes are on the crystal's structure and ground state.", "The gap of a halide in r²SCAN+rVV10 is typically 25 to 35% too narrow, by our tests.", "With spin–orbit coupling a gap in r²SCAN+rVV10 is usually too narrow, so it needn't be nearer the real one than the gap without."], "caution": "The crystal's structure or ground state is in some doubt; see the notes after the results.", "structure": {"cell": {"a": 9.746, "c": 7.948}, "sites": [["Cs", "2a", 0, 0, 0], ["Cs", "4j", 0.4075, 0.2353, 0], ["Sb", "2c", 0, 0.5, 0], ["Br", "4j", 0.2759, 0.5798, 0], ["Br", "8k", 0.0674, 0.3051, 0.2488]], "relaxed_in": "r²SCAN+rVV10", "starting_structure": "a guess, made by putting other elements into another crystal's structure, and relaxing or resizing it with learned potentials"}, "values": {"r²SCAN_gap_without_the_coupling_eV": 3.13, "r²SCAN_gap_with_the_coupling_eV": 2.95, "valence_top_at": "R", "conduction_bottom_at": "M", "valence_spin_splitting_meV": 0, "valence_spin_splitting_coefficient_α_eV_Å": 0, "conduction_spin_splitting_meV": 0, "conduction_spin_splitting_coefficient_α_eV_Å": 0}, "ground_state": {"method": "r²SCAN+rVV10", "program": "dft", "energy_above_hull_meV_per_atom": 0, "magnetic_order": "none"}, "notes_on_the_results": {"notes": ["Without the coupling, neither edge is a threefold level that lies clear of the other bands, so no split-off energy is given.", "The remaining notes are on the crystal's structure and ground state.", "Learned potentials relaxed some other structures of this formula and put them higher, and DFT didn't calculate them, so one may still be lower."]}, "run_times": {"this_property": ["r²SCAN single point, 2 runs (20 atoms): 12 s (3×3×3 k-mesh) and 21 s (54 k-points) on 4 vCPUs.", "r²SCAN single point with band energies, 3 runs (20 atoms, 3×3×3 k-mesh): from 5 s (bands at 10 k-points) to 12 s (bands at 35 k-points) on 16 vCPUs (AMD EPYC), summing to 25 s.", "r²SCAN+SOC single point with band energies (20 atoms, 3×3×3 k-mesh, with a search for the band edges over many further k-points): 17 s on 16 vCPUs (AMD EPYC).", "Together these used 13 vCPU-minutes."]}}